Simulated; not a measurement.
{"property": "capture of carriers at a defect's level", "host": "α-Al₂O₃", "formula": "Al2O3", "space_group": "R-3c", "defect": "Zn on a site of Al next to a vacancy of Al", "symbol": "Zn_Al–v_Al", "level": "(-2/-3)", "method": "Every value is calculated by DFT, and not measured, in our plane-wave PAW DFT code. Each is under its method's name: the screened hybrid HSE06; DD-r²SCAN, which is r²SCAN with a share of 1/ε∞ = 0.322 of unscreened exact exchange; the middle-range hybrid HISS; or plain r²SCAN, whose gap is too narrow. The cell has 190 sites, on r²SCAN's lattice, with one mean-value k-point and smooth cutoffs centred on 510 eV (HSE06 and HISS) and 540 eV (DD-r²SCAN and r²SCAN). Each charge's start came from a search of many sites, shapes and spins in r²SCAN and HSE06, on an earlier build. HSE06 relaxed those starts. To find two states that a downhill path joins, one charge's structure is then given the other charge and relaxed. Each method relaxed both states at those spins, and followed each along the line through the minima, with closed shells kept unpolarised. Lower electronic states were searched for at both minima's structures, and not at the other points. The points take a looser SCF tolerance than the default, which moved a test's energy by under 0.2 meV. Where the carrier leaves its orbital on the defect, the difference of the two curves is extended as a straight line. Levels have Kumagai and Oba's correction (Phys. Rev. B 89, 195205), and count from that method's own band edges. The ions beyond the cell are added, as a second vibration that a point charge displaces, to the relaxation energies, Huang–Rhys factors, light, barriers and cross-sections. Cross-sections follow Alkauskas, Yan and Van de Walle (Phys. Rev. B 90, 075202), on each method's anharmonic curves. All take HSE06's electron–phonon coupling with the bands within 26 meV of the edge, uncorrected for the cell's charge, and a point charge's Sommerfeld factor at HSE06's harmonic mean mass. That analysis is by our own code. There is no spin–orbit coupling, dispersion term, vibrational entropy or narrowing of the gap by vibrations.", "lab_check": {"result": "This kind missed most of the marks that were set before it was compared with measurements. Only its levels passed. The figures are HSE06's, mostly for Si, Ge and GaN, and no gate oxide or silicon nitride was checked.", "levels": "Passed in HSE06 and DD-r²SCAN, and missed in the other two. 55 of 57 were found, and missed by 0.13 eV on average (10% of the gap), and by up to 0.67. DD-r²SCAN's missed by 0.13, HISS's by 0.18 and r²SCAN's by 0.28. Differences within a host missed by 0.14 eV, which is 90% of their mean size, though those over 0.2 eV had the right sign in 93% of pairs. The only three in oxides (Ga₂O₃ and ZnO) were all about 0.4 eV too shallow (34 to 71% of their depth). HSE06's gaps of GaN and AlN are 8% too narrow, and the other hybrids' 5 to 16% too wide. Oxides' gaps may be further off.", "relaxation_energies": "Missed. 20 were too large by 0.17 eV on average (53% of the measured mean), as an offset and not a factor, and the other hybrids' were larger still. In GaN about 0.07 eV of that comes from how the measured ones are defined. Changes within a host were good to 28%, and those over 0.1 eV had the right sign in 96% of pairs. Ten phonon energies were 37% too low, largely as they leave out the ions beyond the cell.", "light": "Missed. All 16 energies were too low, by 0.45 eV on average (17%; DD-r²SCAN's missed by 12% and HISS's by 11%) and by up to 1.3 in ZnO, though changes over 0.2 eV within a host all had the right sign. Ten widths in GaN were within 11% on average, but their order was unreliable.", "cross_sections": "Missed badly. 30 of 44 got a value. The 16 that release under three times their relaxation energy were off by a median factor of 10, and by up to 10⁵. The other 14 were off by a median factor of about 6,000, and by up to 10¹⁰ or more, nearly all too low, as were all 7 at attractive centres.", "barriers": "Missed. The cross-sections' own had a value for only 11, which missed by 0.02 eV on average, or as much as their size. Of the 16 classical barriers on the curves, 8 were under 0.1 eV, and the rest were 0.12 to 2.3 eV. So a high barrier or a small cross-section here doesn't show that the real capture is slow."}, "known_error": "A random sample, of 69 levels of 25 defects, was repeated in HSE06 in a cell about twice as large, at one k-point. In gaps over 2 eV the levels moved by 0.3% of the gap on average, the relaxation energies by 1.5% of their mean and the barriers by 5% of theirs. In narrower gaps those were 1.3%, 7% and 27%, the last mostly in a few cases. Cross-sections typically moved under twofold, but at worst by over 10⁵ (in Ge). By the later, fuller set of those repeats, about one in nine distances between the minima, and one in seven Huang–Rhys factors, moved by 10% or more. Searching 26 crossings in all coordinates changed their barriers by about 20% of their mean, and lowered 5 by over 0.1 eV. In a small cell, VASP's HSE06 repeated 172 sums of the two relaxation energies to 0.3% of their mean in the wider gaps, and to 0.5% in the narrower. In one more it ended in another electronic state, and was 55% higher. A barrier that rests on an extended curve is rough. Searching 61 defects again, with three times the random moves, found a lower state at 7 of their 183 stable charges (4%).", "definitions": "Q is the mass-weighted distance along the straight line from the higher charge's minimum (x = 0) to the lower's (x = 1). A charge's relaxation energy is its energy at the other's structure above its own minimum. Its phonon energy is from the cell's curvature along Q about that minimum, and its Huang–Rhys factor counts the phonons in its relaxation. A barrier on the curves is the least classical energy at which the two states meet, with the carrier at its band's edge. Tunnelling or a crossing off the line can make a real activation energy far lower, and a repulsive centre's field adds to it. Marcus's is (released − λ)²/4λ, for the mean relaxation energy λ, where the two are within twofold. A capture is inverted if it releases more than the final charge's relaxation energy. Light's energies are vertical ones, between the level and that band's edge. They're given where they lie in the gap and both charges keep the carrier on the defect, and don't show that it glows. A width is at half height, for a Gaussian. It takes one vibration along the line for all those in the cell, and so is narrower than they would give wherever soft and stiff ones both take part. A cross-section is for direct capture by many phonons alone, into one final structure, and is the coefficient over √(3kT/m), with the density-of-states mass. It leaves out capture through excited or hydrogen-like states, other vibrations, Auger capture and light, so a real one can be far larger. The carrier is taken to be in its band, though many oxides trap holes by themselves. A host's atom between the sites, with an empty site beside it, has sometimes just swung aside by about 1 Å, with its bonds whole. A small v is a vacancy.", "notes_with_values_in_HSE06_unless_they_name_another_method": ["Some of these results are doubtful; see the notes after them."], "band_gap_eV": {"HSE06": 8.11, "DD-r²SCAN": 10.15, "HISS": 9.45, "r²SCAN": 7.15}, "level_above_valence_band_eV": {"HSE06": 1.61, "DD-r²SCAN": 2.55, "HISS": 2.03, "r²SCAN": 1.36}, "distance_between_the_minima_u½Å": {"HSE06": 1.01, "DD-r²SCAN": 1.71, "HISS": 1.68, "r²SCAN": 0.61}, "longest_move_of_an_atom_Å": {"HSE06": 0.08, "DD-r²SCAN": 0.15, "HISS": 0.15, "r²SCAN": 0.04}, "part_of_each_relaxation_energy_from_ions_beyond_the_cell_eV": 0.39, "states": [{"charge": -2, "net_spin_μB": 2, "structure_in_HSE06": "One Al lies between the sites, with 6 O at 1.89 to 1.93 Å. One Zn lies on a 6-fold site of Al, with 6 O at 1.93 to 2.13 Å. A 6-fold site of Al is empty, 1.89 Å from the Al and 5.07 Å from the Zn. A 6-fold site of Al is empty, 1.95 Å from the Al and 2.71 Å from the Zn. The two empty sites are 3.85 Å apart. Those two atoms are 3.61 Å apart.", "relaxation_energy_eV": {"HSE06": 0.66, "DD-r²SCAN": 1.11, "HISS": 1.03, "r²SCAN": 0.52}, "phonon_energy_meV": {"HSE06": 55, "DD-r²SCAN": 53, "HISS": 53, "r²SCAN": 55}, "Huang_Rhys_factor": {"HSE06": 8.5, "DD-r²SCAN": 17.0, "HISS": 16.0, "r²SCAN": 6.0}}, {"charge": -3, "net_spin_μB": 1, "structure_in_HSE06": "One Al lies between the sites, with 6 O at 1.86 to 1.95 Å. One Zn lies on a 6-fold site of Al, with 6 O at 1.93 to 2.17 Å. A 6-fold site of Al is empty, 1.89 Å from the Al and 5.10 Å from the Zn. A 6-fold site of Al is empty, 1.96 Å from the Al and 2.68 Å from the Zn. The two empty sites are 3.85 Å apart. Those two atoms are 3.61 Å apart.", "relaxation_energy_eV": {"HSE06": 0.85, "DD-r²SCAN": 1.58, "HISS": 1.55, "r²SCAN": 0.56}, "phonon_energy_meV": {"HSE06": 62, "DD-r²SCAN": 60, "HISS": 60, "r²SCAN": 62}, "Huang_Rhys_factor": {"HSE06": 11.0, "DD-r²SCAN": 23.0, "HISS": 23.0, "r²SCAN": 6.4}}], "electron_capture": {"reaction": "Zn_Al–v_Al(-2) + e⁻ → Zn_Al–v_Al(-3)", "centre": "repulsive", "energy_released_eV": {"HSE06": 6.51, "DD-r²SCAN": 7.6, "HISS": 7.42, "r²SCAN": 5.79}, "barrier_rests_on_an_extended_curve_in": "HSE06, DD-r²SCAN, HISS and r²SCAN", "barrier_on_the_curves_eV": {"HSE06": "over 2.5", "DD-r²SCAN": "over 2.5", "HISS": "over 2.5", "r²SCAN": "over 2.5"}, "Marcus's_barrier_eV": {"HSE06": "over 2.5", "DD-r²SCAN": "over 2.5", "HISS": "over 2.5", "r²SCAN": "over 2.5"}, "emitted_light_eV": {"HSE06": 5.65, "DD-r²SCAN": 6.02, "HISS": 5.87, "r²SCAN": 5.23}, "its_width_at_0_K_eV": {"HSE06": 0.64, "DD-r²SCAN": 0.8, "HISS": 0.8, "r²SCAN": 0.55}, "absorbed_light_that_frees_the_carrier_eV": {"HSE06": 7.17, "DD-r²SCAN": 8.72, "HISS": 8.45, "r²SCAN": 6.32}, "doubts_on_the_cross_section": "In HSE06 the capture releases over three times its relaxation energy, where one vibration gives far too little, and other routes usually take over.", "direct_multiphonon_cross_section_at_300_K_cm²": {"HSE06": "under 1e-24", "DD-r²SCAN": "under 1e-24", "HISS": "under 1e-24", "r²SCAN": "under 1e-24"}, "in_HSE06": {"coupling_eV_per_u½Å": 0.01, "coupling_taken_at": "Zn_Al–v_Al(-3)", "Sommerfeld_factor_at_300_K": 0.00023}}, "hole_capture": {"reaction": "Zn_Al–v_Al(-3) + h⁺ → Zn_Al–v_Al(-2)", "centre": "attractive", "energy_released_eV": {"HSE06": 1.61, "DD-r²SCAN": 2.55, "HISS": 2.03, "r²SCAN": 1.36}, "barrier_rests_on_an_extended_curve_in": "HSE06, DD-r²SCAN, HISS and r²SCAN", "barrier_on_the_curves_eV": {"DD-r²SCAN": "0.3 to 1.0, by where the extension begins", "HISS": "0.1 to 0.2, by where the extension begins"}, "Marcus's_barrier_eV": {"HSE06": 0.24, "DD-r²SCAN": 0.27, "HISS": 0.1, "r²SCAN": 0.3}, "emitted_light_eV": {"HSE06": 0.94, "DD-r²SCAN": 1.43, "HISS": 0.99, "r²SCAN": 0.83}, "its_width_at_0_K_eV": {"HSE06": 0.51, "r²SCAN": 0.52}, "absorbed_light_that_frees_the_carrier_eV": {"HSE06": 2.46, "DD-r²SCAN": 4.12, "HISS": 3.58, "r²SCAN": 1.92}, "doubts_on_the_cross_section": "With the coupling at Zn_Al–v_Al(-3) instead, HSE06 gives 6.6e-18 cm². An attractive centre often captures much faster through its hydrogen-like states.", "direct_multiphonon_cross_section_at_300_K_cm²": {"HSE06": 9.1e-17, "r²SCAN": 1.5e-16}, "in_HSE06": {"coupling_eV_per_u½Å": 0.015, "coupling_taken_at": "Zn_Al–v_Al(-2)", "Sommerfeld_factor_at_300_K": 46.0, "coefficient_at_300_K_cm³_per_s": 7.3e-10, "cross_section_cm²": {"150 K": 1.5e-16, "450 K": 8.7e-17}, "its_activation_energy_near_300_K_eV": -0.01}}, "agreement_between_methods": {"the_level_lies": {"in the gap's lower half": "HSE06, DD-r²SCAN, HISS and r²SCAN"}, "the_lower_barrier_on_the_curves_is": {"the hole's": "HSE06 and r²SCAN"}, "the_electron's_capture_is": {"inverted": "HSE06, DD-r²SCAN, HISS and r²SCAN"}, "the_hole's_capture_is": {"inverted": "HSE06, DD-r²SCAN, HISS and r²SCAN"}, "range_of_λ_among_the_hybrids_as_percent_of_its_mean": 52}, "atoms_in_HSE06": {"orbital_that_takes_the_carrier": "By Löwdin's projections at x = 0.5 and one k-point, which can make like atoms differ, it has 26% on O10 (mostly p), 13% on O2 (mostly p), 12% on O7 (mostly p), 10% on O9 (mostly p) and 10% on Zn1 (mostly d), and 3% on the half of the atoms that is furthest from the defect.", "bonds_and_near_distances_that_change_most_Å_from_-2_to_-3": ["Al2–O10 2.058 → 1.980", "Al3–O10 1.889 → 1.814", "Al4–O15 1.938 → 2.003", "O10–Zn1 2.047 → 2.110", "Al3–O14 1.953 → 2.012", "O10–Al4 1.857 → 1.802", "O2–O8 2.988 → 3.017", "O2–O4 2.843 → 2.819", "O5–O6 2.882 → 2.903"], "shortest_distances_between_a_vacancy's_neighbours_Å": ["O–O 2.58 → 2.56 (2.53 in the perfect crystal)", "O–O 2.64 → 2.65 (2.53 in the perfect crystal)", "O–O 2.67 → 2.67 (2.53 in the perfect crystal)", "O–O 2.67 → 2.67 (2.53 in the perfect crystal)", "O–O 2.67 → 2.68 (2.53 in the perfect crystal)", "O–O 2.67 → 2.68 (2.53 in the perfect crystal)"], "columns": "atom | place at x = 0, in Å from the defect's middle | move to x = 1, in Å | moments at x = 0 and 1, in μB | Bader charges likewise", "nearest_atoms": ["Zn1 | 1.72 1.02 1.80 | -0.03 -0.01 0.05 | 0.15 0.03 | 1.48 1.41", "Al1 | -0.58 -0.34 -0.62 | 0.01 0.02 0.00 | 0.00 0.00 | 2.58 2.58", "O1 | 0.16 -1.81 0.40 | 0.00 -0.01 -0.01 | 0.01 0.01 | -1.72 -1.72", "O2 | 0.33 1.03 0.31 | -0.03 0.00 -0.01 | 0.12 0.00 | -1.55 -1.67", "O3 | -1.49 -1.72 -1.56 | 0.00 0.00 0.00 | 0.00 0.00 | -1.72 -1.72", "O4 | -2.22 -0.22 0.37 | -0.01 0.00 0.00 | 0.00 0.00 | -1.72 -1.73", "O5 | -1.30 1.15 -1.57 | -0.02 0.00 -0.03 | 0.03 0.00 | -1.70 -1.73", "O6 | 1.09 -0.46 -1.57 | -0.01 -0.01 -0.01 | 0.00 0.00 | -1.72 -1.72", "O7 | 1.03 2.61 2.65 | -0.01 0.04 0.03 | 0.12 0.00 | -1.54 -1.64", "O8 | 0.95 -0.43 2.84 | -0.02 -0.02 0.01 | 0.75 0.74 | -0.96 -0.97", "O9 | 3.54 0.90 2.66 | 0.03 -0.01 0.02 | 0.11 0.01 | -1.56 -1.66", "O10 | 2.60 -0.25 0.46 | 0.00 -0.01 -0.02 | 0.32 0.00 | -1.39 -1.67", "O11 | -1.31 0.98 2.78 | 0.00 0.01 0.01 | 0.00 0.00 | -1.70 -1.70", "O12 | -2.12 -0.33 -3.95 | 0.00 0.00 -0.01 | 0.01 0.00 | -1.70 -1.71", "O13 | 0.19 -1.68 -3.96 | 0.01 0.00 0.00 | 0.00 0.00 | -1.71 -1.71", "Al2 | 1.83 1.11 -0.87 | 0.01 -0.04 0.07 | 0.00 0.00 | 2.58 2.58", "Al3 | 1.83 -1.76 -0.38 | 0.03 0.05 0.02 | 0.01 0.00 | 2.58 2.58", "Al4 | 4.22 -0.33 1.37 | -0.06 0.02 -0.03 | 0.01 0.00 | 2.59 2.58", "O14 | 1.08 -2.99 -1.69 | 0.00 -0.01 -0.01 | 0.00 0.00 | -1.73 -1.73", "O15 | 5.66 -0.35 2.66 | 0.01 -0.01 -0.01 | 0.01 0.00 | -1.72 -1.73"]}, "curves_in_HSE06": {"columns": "x | Q in u½Å | the cell's energy in eV above its own minimum, of Zn_Al–v_Al(-2) | of Zn_Al–v_Al(-3). Brackets mark a point that the curve leaves out, as one charge's electrons are changing their state there or before it, and a dash one that wasn't obtained.", "points": ["-2.54 | -2.57 | 2.603 | –", "-1.87 | -1.90 | 1.403 | (3.594)", "-1.24 | -1.26 | 0.606 | 2.268", "-0.63 | -0.64 | 0.153 | 1.208", "0.00 | 0.00 | 0.000 | 0.460", "0.25 | 0.25 | 0.022 | 0.260", "0.50 | 0.51 | 0.085 | 0.116", "0.75 | 0.76 | 0.174 | 0.029", "1.00 | 1.01 | 0.268 | 0.000", "1.55 | 1.57 | (0.490) | 0.143", "2.12 | 2.15 | – | 0.605", "2.70 | 2.74 | – | 1.406", "3.30 | 3.34 | – | 2.608"]}, "host_crystal": {"primitive_cell_Å": ["-4.7596 0.0000 0.0000", "2.3798 -4.1219 0.0000", "-2.3798 1.3740 4.3321"], "supercell_matrix": [[-2, -3, -1], [0, 2, -1], [3, 0, -1]], "nearest_image_Å": 12.7, "means_over_directions_in_r²SCAN": {"optical_permittivity": 3.1, "static_permittivity": 10.1, "mean_longitudinal_optical_phonon_meV": 108}, "masses_of_one_band_and_valley_in_HSE06": {"electron": {"density_of_states": 0.38, "harmonic_mean": 0.38}, "hole": {"density_of_states": 2.1, "harmonic_mean": 0.9}}}, "notes_on_the_results": {"notes_with_values_in_HSE06_unless_they_name_another_method": ["This Zn_Al–v_Al(-2) lies 0.35 eV above the lowest that was found at that charge, and so is metastable. The level between the two charges' lowest states is at 1.96 eV from the valence band's edge.", "In the search for starts this pair at -3 lay above its separated parts at every Fermi level, so there it isn't bound, and would last only while they can't move.", "In DD-r²SCAN the range of the hole's barrier includes an extension from a point at which two orbitals seem to mix, which tends to be too high.", "In DD-r²SCAN and HISS the carrier changes its orbital on the defect between the minima. The curves keep to one orbital, so barriers beyond that change are less sure."]}, "run_times": ["HSE06 relaxation and search for lower electronic states in our DFT code, 4 runs (189 atoms): 24 to 45 s each on one H100.", "HSE06 in our DFT code: both charges' relaxations, the points of both curves, and the searches for lower electronic states (189 atoms): 200 s on one H100.", "HSE06 relaxation of the perfect supercell, and band edges in the primitive cell, in our DFT code (190 atoms): 22 s on one H200.", "HSE06 electron–phonon couplings with the band edges in our DFT code (189 atoms): 151 s on one H100.", "DD-r²SCAN in our DFT code: both charges' relaxations, the points of both curves, and the searches for lower electronic states (189 atoms): 256 s on one H100.", "DD-r²SCAN relaxation of the perfect supercell, and band edges in the primitive cell, in our DFT code (190 atoms): 14 s on one H200.", "HISS in our DFT code: both charges' relaxations, the points of both curves, and the searches for lower electronic states (189 atoms): 248 s on one H100.", "HISS relaxation of the perfect supercell, and band edges in the primitive cell, in our DFT code (190 atoms): 28 s on one H200.", "r²SCAN in our DFT code: both charges' relaxations, the points of both curves, and the searches for lower electronic states (189 atoms): 1,177 s on 32 vCPUs (AMD EPYC 9755).", "r²SCAN relaxation of the perfect supercell, and band edges in the primitive cell, in our DFT code (190 atoms): 12 s on 32 vCPUs (AMD EPYC)."]}